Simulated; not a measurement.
{"formula": "Au4ZnGa2", "space_group": "R-3m", "property": "relaxed structure and formation energy", "method": {"name": "r²SCAN", "program": "dft", "known_error": "On alloys and other crystals with few anions or none in our tests, it missed measured formation enthalpies by 0.05 eV per atom and volumes by 1.5% on average. Its competing phases and elements may have used any of our builds. Put on one zero, their energies agreed within 0.13 meV per atom in nine of ten, but about one magnetic run in fifty ended in another state."}, "notes": ["A learned potential took the relaxation's first steps, and DFT finished it. No distortion of lower symmetry was looked for, except any that an order of spins or orbitals brings, so the crystal may be unstable against one.", "The values with spin–orbit coupling rest on a further run, with no atom moved. All the others leave it out.", "The hull is built from a list of measured and predicted phases of these elements, in the same method. Most of those were relaxed by a learned potential and then loosely by DFT, which in a few left the potential's cell as it was.", "In our tests the cohesive energies of 22 transition metals missed by 0.4 eV per atom on average, and a compound carries its elements' errors in proportion.", "The states at the Fermi level are averaged over about 0.1 eV.", "A label such as Au1 counts that element's sites, in the structure's order.", "The formation energy is relative to fcc Au, hcp Zn and α-Ga.", "Our list of phases has no other structure of this formula, so none was compared."], "structure": {"cell": {"a": 4.407, "c": 21.755}, "sites": [["Au", "6c", 0, 0, 0.1244], ["Au", "6c", 0, 0, 0.3763], ["Zn", "3a", 0, 0, 0], ["Ga", "6c", 0, 0, 0.244]], "relaxed_in": "r²SCAN", "before_relaxation": {"source": "a calculated one from the Alexandria database", "space_group": "R-3m", "cell": {"a": 4.43, "c": 22.434}, "sites": [["Au", "6c", 0, 0, 0.1248], ["Au", "6c", 0, 0, 0.3758], ["Zn", "3a", 0, 0, 0], ["Ga", "6c", 0, 0, 0.2425]]}}, "values": {"formation_energy_eV_per_atom": -0.127, "energy_above_hull_meV_per_atom": 74, "cohesive_energy_eV_per_atom": 3.1, "band_gap_eV": 0.0, "states_at_fermi_level_per_eV_per_atom": 0.26, "unenhanced_sommerfeld_coefficient_mJ_per_K2_per_mol_of_atoms": 0.62, "density_g_per_cm3": 13.51, "volume_Å3_per_atom": 17.43, "magnetic_order": "none", "formation_energy_with_spin_orbit_eV_per_atom": -0.131, "band_gap_with_spin_orbit_eV": 0.0, "states_at_fermi_level_with_spin_orbit_per_eV_per_atom": 0.27, "dimensions_of_bonding": 3, "is_polar": false, "nearest_neighbours_Å": {"Au–Ga": 2.6, "Au–Zn": 2.71}, "neighbours": {"Au1": "4 Ga (1 at 2.60 and 3 at 2.66 Å), 1 Zn at 2.71 Å and 6 Au (3 at 3.10 and 3 at 3.14 Å)", "Au2": "3 Zn at 2.71 Å, 4 Ga (3 at 2.74 and 1 at 2.88 Å) and 6 Au (3 at 3.10 and 3 at 3.16 Å)", "Zn": "8 Au at 2.71 Å and 6 Ga at 3.20 Å", "Ga": "8 Au at 2.60 to 2.88 Å and 3 Zn at 3.20 Å"}, "lowest_mixture_of_other_formulas": [{"formula": "AuGa", "space_group": "Pnma", "share_of_atoms": 0.571, "formation_energy_eV_per_atom": -0.219, "structure_is_from": "the Materials Project"}, {"formula": "Au5Zn3", "space_group": "Ibam", "share_of_atoms": 0.286, "formation_energy_eV_per_atom": -0.192, "structure_is_from": "the Materials Project"}, {"formula": "Au3Zn", "space_group": "Cmce", "share_of_atoms": 0.143, "formation_energy_eV_per_atom": -0.149, "structure_is_from": "the Materials Project"}], "energy_above_that_mixture_meV_per_atom": 74}, "notes_on_the_results": {"notes": ["No lower state came from starting with parallel spins."]}, "run_times": {"relaxation_and_ground_state": ["The learned potential PET-MAD, first guess at the structure, which DFT may not use (7 atoms): 16 s on 4 vCPUs (AMD EPYC).", "r²SCAN single point, 5 runs (7 atoms): from 8 s (256 k-points, light settings) to 15 s (864 k-points) on 4 vCPUs (AMD EPYC), summing to 53 s.", "r²SCAN relaxation (7 atoms, 338 k-points, 6 steps): 20 s on 4 vCPUs (AMD EPYC).", "r²SCAN relaxation (7 atoms, 864 k-points, 6 steps): 14 s on 16 vCPUs (AMD EPYC).", "r²SCAN single point with band energies (7 atoms, 392 k-points, bands at 180 k-points): 21 s on 4 vCPUs (AMD EPYC).", "r²SCAN single point with density of states (7 atoms, 196 k-points, 1,568-point k-mesh for the density of states): 14 s on 4 vCPUs (Intel Xeon).", "r²SCAN+SOC single point with density of states (7 atoms, 196 k-points, 1,568-point k-mesh for the density of states): 22 s on 16 vCPUs (AMD EPYC).", "Together these used 18 vCPU-minutes."]}}